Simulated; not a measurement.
{"formula": "Li2B4O7", "space_group": "I4_1cd", "property": "formation and cohesive energy", "units": {"formation energy": "eV per atom", "cohesive energy": "eV per atom"}, "notes": ["The measured volume is a single paper's, mostly at room temperature, and other papers' can differ from it by 1 or 2%.", "These energies are for 0 K, without zero-point motion, and without spin–orbit coupling unless their method names it.", "The starting structure is a measured one from the Crystallography Open Database, with 52 atoms in the primitive cell.", "A method without structure_from relaxed the crystal itself. Its time sums all of its runs on this crystal, with any search of magnetic orders. A method with structure_from starts from that ground state, whose runs its time leaves out, and so does one with relaxed_again_from, which then relaxes the crystal by its own method. Runs on elements and free atoms, which many crystals share, are mostly left out too. Machines differ, so like runs' times can differ severalfold. K-points are counted before symmetry."], "calculated": {"learned potentials": [{"method": "MACE-MPA-0 (a learned potential that was trained on PBE), at its own relaxed structure and not DFT's", "program": "UPET 0.3.1; MACE 0.3.16; ASE 3.30", "values": {"formation energy": -2.387}, "vCPU_hours": 3.1, "longest_run": "The learned potentials MACE-MPA-0, PET-MAD, PET-OMat and PET-OMATPES, relaxation in each (128 atoms): 7.3 min on 16 vCPUs (AMD EPYC)", "time_is_shared_with": ["PET-MAD", "PET-OMATPES", "PET-OMat"]}, {"method": "PET-MAD (a learned potential that was trained on r²SCAN), at its own relaxed structure and not DFT's", "program": "UPET 0.3.1; MACE 0.3.16; ASE 3.30", "values": {"formation energy": -2.599}, "vCPU_hours": 3.1, "longest_run": "The learned potentials MACE-MPA-0, PET-MAD, PET-OMat and PET-OMATPES, relaxation in each (128 atoms): 7.3 min on 16 vCPUs (AMD EPYC)", "time_is_shared_with": ["PET-OMATPES", "PET-OMat", "MACE-MPA-0"]}, {"method": "PET-OMat (a learned potential that was trained on PBE), at its own relaxed structure and not DFT's", "program": "UPET 0.3.1; MACE 0.3.16; ASE 3.30", "values": {"formation energy": -2.43}, "vCPU_hours": 3.1, "longest_run": "The learned potentials MACE-MPA-0, PET-MAD, PET-OMat and PET-OMATPES, relaxation in each (128 atoms): 7.3 min on 16 vCPUs (AMD EPYC)", "time_is_shared_with": ["PET-MAD", "PET-OMATPES", "MACE-MPA-0"]}, {"method": "PET-OMATPES (a learned potential that was trained on r²SCAN), at its own relaxed structure and not DFT's", "program": "UPET 0.3.1; MACE 0.3.16; ASE 3.30", "values": {"formation energy": -2.583}, "vCPU_hours": 3.1, "longest_run": "The learned potentials MACE-MPA-0, PET-MAD, PET-OMat and PET-OMATPES, relaxation in each (128 atoms): 7.3 min on 16 vCPUs (AMD EPYC)", "time_is_shared_with": ["PET-MAD", "PET-OMat", "MACE-MPA-0"]}], "the local density approximation": [{"method": "LDA", "program": "our DFT code", "notes": ["Its PAW files were made for PBE, and in tests two programs' LDA formation energies typically differed by 0.01 eV per atom, and by 0.02 in oxides."], "values": {"formation energy": -2.72}, "volume_above_measured_percent": -4.0, "vCPU_hours": 0.42, "longest_run": "Our DFT code, LDA single point (52 atoms, 3×3×3 k-mesh, spin-polarised): 70 s on 4 vCPUs (Intel Xeon)"}], "GGAs": [{"method": "BLYP", "program": "our DFT code", "values": {"formation energy": -2.543}, "volume_above_measured_percent": 11.7, "vCPU_hours": 0.71, "longest_run": "Our DFT code, BLYP relaxation (52 atoms, 3×3×3 k-mesh, 12 steps): 85 s on 16 vCPUs (Intel Xeon)"}, {"method": "PBE", "program": "VASP 6.6.1", "values": {"formation energy": -2.421}, "volume_above_measured_percent": 7.7}, {"method": "PBE", "program": "our DFT code", "values": {"formation energy": -2.422}, "volume_above_measured_percent": 7.9, "vCPU_hours": 0.59, "longest_run": "Our DFT code, PBE single point (52 atoms, 3×3×3 k-mesh, spin-polarised): 74 s on 4 vCPUs (Intel Xeon)"}, {"method": "PBEsol", "program": "our DFT code", "values": {"formation energy": -2.485}, "volume_above_measured_percent": 2.3, "vCPU_hours": 0.47, "longest_run": "Our DFT code, PBEsol single point (52 atoms, 3×3×3 k-mesh, spin-polarised): 73 s on 4 vCPUs (Intel Xeon)"}, {"method": "PBEsol", "program": "VASP 6.6.1", "values": {"formation energy": -2.485}, "volume_above_measured_percent": 2.4}, {"method": "revPBE", "program": "our DFT code", "values": {"formation energy": -2.304}, "volume_above_measured_percent": 12.8, "vCPU_hours": 0.89, "longest_run": "Our DFT code, revPBE relaxation (52 atoms, 3×3×3 k-mesh, 13 steps): 94 s on 16 vCPUs (Intel Xeon)"}, {"method": "RPBE", "program": "our DFT code", "caution": "Some of these results are doubtful; see the notes after them.", "values": {"formation energy": -2.297}, "volume_above_measured_percent": 13.9, "vCPU_hours": 0.61, "longest_run": "Our DFT code, RPBE single point (52 atoms, 3×3×3 k-mesh, spin-polarised): 74 s on 4 vCPUs (Intel Xeon)", "notes_on_the_results": {"notes": ["Its relaxation moved far from the starting structure, so its bonding may differ from the real crystal's."]}}], "GGAs with dispersion forces": [{"method": "BEEF-vdW", "program": "VASP 6.6.1", "values": {"formation energy": -2.417}, "volume_above_measured_percent": 7.7}, {"method": "optB86b-vdW", "program": "VASP 6.6.1", "values": {"formation energy": -2.539}, "volume_above_measured_percent": 0.2}, {"method": "optB88-vdW", "program": "VASP 6.6.1", "values": {"formation energy": -2.614}, "volume_above_measured_percent": 0.7}, {"method": "PBE+D3", "program": "our DFT code", "values": {"formation energy": -2.45}, "volume_above_measured_percent": 1.2, "vCPU_hours": 0.47, "longest_run": "Our DFT code, PBE+D3 single point (52 atoms, 3×3×3 k-mesh, spin-polarised): 73 s on 4 vCPUs (Intel Xeon)"}, {"method": "rev-vdW-DF2", "program": "VASP 6.6.1", "values": {"formation energy": -2.537}, "volume_above_measured_percent": 1.1}, {"method": "revPBE+D3", "program": "our DFT code", "values": {"formation energy": -2.356}, "volume_above_measured_percent": -0.8, "vCPU_hours": 0.68, "longest_run": "Our DFT code, revPBE+D3 single point (52 atoms, 3×3×3 k-mesh, spin-polarised): 72 s on 4 vCPUs (Intel Xeon)"}, {"method": "rVV10", "program": "VASP 6.6.1", "values": {"formation energy": -2.534}, "volume_above_measured_percent": 1.7}, {"method": "vdW-DF-cx", "program": "VASP 6.6.1", "values": {"formation energy": -2.489}, "volume_above_measured_percent": 0.1}, {"method": "vdW-DF2", "program": "VASP 6.6.1", "values": {"formation energy": -2.632}, "volume_above_measured_percent": 6.9}, {"method": "vdW-DF3-opt2", "program": "VASP 6.6.1", "values": {"formation energy": -2.564}, "volume_above_measured_percent": -0.1}, {"method": "BEEF-vdW, with its ensemble's spread", "program": "VASP 6.6.1", "relaxed_again_from": "r²SCAN", "uncertainty_of_the_calculation": {"formation energy": 0.22}, "values": {"formation energy": -2.417}}], "meta-GGAs": [{"method": "LAK", "program": "VASP 6.6.1", "values": {"formation energy": -2.56}, "volume_above_measured_percent": 1.5}, {"method": "MS2", "program": "VASP 6.6.1", "values": {"formation energy": -2.473}, "volume_above_measured_percent": 1.6}, {"method": "r²SCAN", "program": "our DFT code", "values": {"formation energy": -2.589, "cohesive energy": 6.27}, "volume_above_measured_percent": 1.0, "vCPU_hours": 0.29, "H100_GPU_hours": 0.00093, "longest_run": "Our DFT code, r²SCAN relaxation (52 atoms, 3×3×3 k-mesh, 5 steps): 90 s on 4 vCPUs (Intel Xeon 6975P-C)"}, {"method": "r²SCAN", "program": "VASP 6.6.1", "values": {"formation energy": -2.582, "cohesive energy": 6.23}, "volume_above_measured_percent": 1.1}, {"method": "r²SCAN", "program": "ABINIT 10.8.3", "notes": ["With this program's PAW files, the formation energies of some oxides, nitrides and fluorides lay 0.04 to 0.07 eV per atom from another program's in tests."], "values": {"formation energy": -2.58}, "volume_above_measured_percent": 1.3}, {"method": "r²SCAN+D3", "program": "our DFT code", "values": {"formation energy": -2.607}, "volume_above_measured_percent": -1.8, "vCPU_hours": 0.67, "longest_run": "Our DFT code, r²SCAN+D3 relaxation (52 atoms, 3×3×3 k-mesh, 7 steps): 74 s on 16 vCPUs (AMD EPYC)"}, {"method": "r²SCAN+D4", "program": "our DFT code", "values": {"formation energy": -2.609}, "volume_above_measured_percent": -1.1, "vCPU_hours": 0.63, "longest_run": "Our DFT code, r²SCAN+D4 relaxation (52 atoms, 3×3×3 k-mesh, 7 steps): 49 s on 16 vCPUs (AMD EPYC)"}, {"method": "r²SCAN+rVV10", "program": "our DFT code", "values": {"formation energy": -2.618, "cohesive energy": 6.34}, "volume_above_measured_percent": -2.1, "vCPU_hours": 0.99, "longest_run": "Our DFT code, r²SCAN+rVV10 relaxation (52 atoms, 3×3×3 k-mesh, 8 steps): 2.0 min on 16 vCPUs (Intel Xeon)"}, {"method": "SCAN", "program": "VASP 6.6.1", "values": {"formation energy": -2.619}, "volume_above_measured_percent": -0.1}], "hybrid functionals": [{"method": "B3LYP", "program": "our DFT code", "values": {"formation energy": -2.656}, "volume_above_measured_percent": 7.3, "vCPU_hours": 2.3, "longest_run": "Our DFT code, B3LYP relaxation (52 atoms, 2×2×2 k-mesh, 8 steps): 3.6 min on 16 vCPUs (AMD EPYC)"}, {"method": "HSE06", "program": "our DFT code", "values": {"formation energy": -2.526}, "volume_above_measured_percent": 4.2, "vCPU_hours": 2.6, "longest_run": "Our DFT code, HSE06 relaxation (52 atoms, 2×2×2 k-mesh, 8 steps): 5.2 min on 16 vCPUs (Intel Xeon)"}, {"method": "HSE06", "program": "VASP 6.6.1", "values": {"formation energy": -2.527}, "volume_above_measured_percent": 4.2}, {"method": "HSE06+D3", "program": "our DFT code", "values": {"formation energy": -2.55}, "volume_above_measured_percent": -1.9, "vCPU_hours": 2.0, "longest_run": "Our DFT code, HSE06+D3 relaxation (52 atoms, 2×2×2 k-mesh, 7 steps): 2.7 min on 16 vCPUs (AMD EPYC)"}, {"method": "HSEsol", "program": "our DFT code", "values": {"formation energy": -2.588}, "volume_above_measured_percent": 0.4, "vCPU_hours": 2.3, "longest_run": "Our DFT code, HSEsol relaxation (52 atoms, 2×2×2 k-mesh, 8 steps): 5.8 min on 16 vCPUs (AMD EPYC)"}, {"method": "PBE0", "program": "our DFT code", "values": {"formation energy": -2.527}, "volume_above_measured_percent": 4.1, "vCPU_hours": 1.7, "longest_run": "Our DFT code, PBE0 relaxation (52 atoms, 2×2×2 k-mesh, 8 steps): 3.6 min on 16 vCPUs (AMD EPYC)"}, {"method": "r²SCAN0", "program": "our DFT code", "values": {"formation energy": -2.643}, "volume_above_measured_percent": -0.6, "vCPU_hours": 1.6, "longest_run": "Our DFT code, r²SCAN0 relaxation (52 atoms, 2×2×2 k-mesh, 5 steps): 3.6 min on 16 vCPUs (Intel Xeon)"}, {"method": "r²SCANh", "program": "our DFT code", "values": {"formation energy": -2.611}, "volume_above_measured_percent": 0.4, "vCPU_hours": 2.1, "longest_run": "Our DFT code, r²SCANh relaxation (52 atoms, 2×2×2 k-mesh, 4 steps): 5.1 min on 16 vCPUs (Intel Xeon)"}], "the RPA": [{"method": "RPA", "program": "VASP 6.6.1", "structure_from": "r²SCAN", "uncertainty_of_the_calculation": {"formation energy": 0.03, "cohesive energy": 0.05}, "notes": ["The RPA's orbitals, r²SCAN's and not PBEsol's, were chosen here partly because they matched measured energies and volumes slightly better, in tests that may have included this crystal."], "values": {"formation energy": -2.63, "cohesive energy": 5.9}}], "quantum Monte Carlo and coupled clusters": [{"method": "diffusion Monte Carlo", "program": "QMCPACK 4.4.0; Quantum ESPRESSO 7.5", "structure_from": "r²SCAN", "uncertainty_of_the_calculation": {"cohesive energy": 0.07}, "values": {"cohesive energy": 6.23}}]}, "without_a_value": [{"methods": ["AM05 in VASP"], "why": "It ran, and gave no value of this that we count. Its report says: Elemental O couldn't be calculated in AM05, so there is no formation energy."}, {"methods": ["revTPSS in VASP"], "why": "Our set-up doesn't run it."}, {"methods": ["r²SCAN-L in VASP"], "why": "Our set-up doesn't run it."}, {"methods": ["OFR2 in VASP"], "why": "Our set-up doesn't run it."}, {"methods": ["AFQMC on cohesion, on r²SCAN in our DFT code"], "why": "Our set-up doesn't run it: Its cell has over 96 electrons to be walked, which is too many for the memory that a run is given here, in the larger basis that a cohesive energy needs."}]}